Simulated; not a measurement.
{"formula": "Nb2Pd8As", "space_group": "Immm", "property": "optical response and colour of a metal", "method": {"name": "r²SCAN", "program": "dft", "known_error": "In our tests on 21 metals, its reflectance near 633 nm missed the measured one by 4 percentage points in the median, but by 19 to 28 in copper, TiN and AuAl₂, and in an earlier test by 38 in VN."}, "notes": ["The spectrum is that of independent particles, without local fields or spin–orbit coupling. The free electrons' damping isn't calculated, but taken as 0.1 eV. The transitions between bands are smeared by 0.1 eV, and their lifetimes, which would smooth peaks and dips, are left out.", "A reflectance is a flat surface's at normal incidence, and the colour is that of its mirror reflection in daylight. They and ε are means over polarisations. The film is free-standing and has that mean ε, and the sunlight is AM1.5G. The sphere is far smaller than the wavelength, and a value for a range is a mean over photon energy.", "The lowest plasmon is taken as the first energy at which ε₁ rises through zero with an ε₂ under 2, or under 5 if that zero is sharp. The strongest peak of energy loss can lie far higher. Over 8 eV ε₁ often grazes zero, so the plasmon can be many eV wide, and another zero could have counted. Its energy hasn't been tested against measurement."], "values": {"unscreened_plasma_energy_of_free_electrons_eV": 3.08, "least_unscreened_plasma_energy_over_polarisations_eV": 1.91, "polarisation_of_plasmon_and_onset": "along b", "lowest_plasmon_eV": 9.72, "interband_onset_eV": null, "reflectance_percent": {"450 nm": 55, "550 nm": 58, "633 nm": 58, "650 nm": 57}, "permittivity_at_633_nm": {"ε1": 14, "ε2": 33}, "interband_ε2": {"0.5 eV": 53, "0.75 eV": 43, "1 eV": 26, "1.25 eV": 23, "1.5 eV": 23, "2 eV": 34, "3 eV": 21, "5 eV": 8.9}, "colour_CIELAB": {"L*": 81, "a*": 0, "b*": 2, "C*": 2}, "sunlight_absorbed_by_an_opaque_piece_percent": 43, "daylight_through_a_10_nm_film_percent": 14, "width_of_hyperbolic_range_eV": 0.0, "absorption_of_a_small_sphere_in_water_um2_per_um3": {"400 to 700 nm": 9.9, "700 to 1350 nm": 3.9}, "mean_interband_ε2_from_800_to_2500_nm": 32}, "structure": {"cell": {"a": 4.578, "b": 5.622, "c": 13.518}, "sites": [["Nb", "4i", 0, 0, 0.1907], ["Pd", "4g", 0, 0.2477, 0], ["Pd", "4j", 0.5, 0, 0.3096], ["Pd", "8l", 0, 0.2616, 0.3636], ["As", "2c", 0.5, 0.5, 0]], "relaxed_in": "r²SCAN", "starting_structure": "a calculated one from the Alexandria database"}, "ground_state": {"method": "r²SCAN", "program": "dft", "energy_above_hull_meV_per_atom": 87, "magnetic_order": "none"}, "notes_on_the_results": {"notes": ["The free electrons' plasma energy is 3.08 eV (2.9 along a, 4.1 along b and 1.9 along c). The plasmon is given for light polarised along b, where the crystal conducts best. That polarisation's ε₁ first rises through zero at 1.25 eV, but with an ε₂ of 23 that is too damped to count as a plasmon. The lowest zero that is sharp, or has little loss, is the plasmon at 9.72 eV.", "Up to 8 eV, the mean ε₂ of the transitions between bands has a local peak of 34 at 2.0 eV. For light polarised along b, the ε₂ of the transitions between bands is already over 1 at 0.3 eV, the lowest energy that is looked at, so no onset is given. A clear window, in which it stays under 1 just above the plasmon, is looked for only where the plasmon lies under 5 eV.", "At 633 nm, depending on the polarisation, it reflects 60% along a, 57% along b and 57% along c, a contrast of 3 points.", "The absorption of a small sphere of it in water has no strong, clear peak between 0.5 and 5 eV, but rises to 59 μm² per μm³ by 5 eV. The sphere's plasmon needs ε₁ near −3.5 and a small ε₂.", "From 2.15 eV to 3.20 eV, ε₁ is negative for one polarisation and positive for another, and that is the widest of several such stretches. But to count as hyperbolic it has to be larger in size than ε₂ in both, and no such range is 0.05 eV wide. Within that stretch it comes nearest at 2.50 eV, where ε is 3.5 + 30i along a, −2.9 + 22i along b and 3.5 + 26i along c."]}, "run_times": {"this_property": ["r²SCAN single point with independent-particle optics (11 atoms, 432 k-points, 197 bands, k·p interpolation between the k-points): 6.1 min on 4 vCPUs (Intel Xeon)."]}}